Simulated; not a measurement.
{"formula": "Mg3(BO3)2", "space_group": "Pnnm", "property": "the electronic and static permittivities, Born charges and optical vibrations at Γ", "method": {"name": "the dielectric response, starting from the crystal as relaxed in revPBE+D3", "program": "our DFT code", "run_in": "revPBE+D3", "as_run": ["Our DFT code calculated the response to a field and the vibrations at Γ by perturbation theory in revPBE+D3, for the relaxed crystal."], "by_quantity": ["birefringence: revPBE+D3, of the electrons alone, at long wavelengths; in size", "refractive index: revPBE+D3, of the electrons alone, at long wavelengths"], "in_general": "Perturbation theory gives the electronic permittivity and, except in most magnets, the Born charges. Where it can't take the ground state's functional, another stands in. Harmonic vibrations give the ions' part. Against measurements, r²SCAN's electronic permittivity was typically 5% off (HSE06's 2%), at worst 31% high or 66% low, and the top frequency 3%. Across 120 crystals, r²SCAN's static permittivity was typically 4% off below 20, and 21% above. Our DFT code gives the electrons' response and force constants. A repeat uses VASP. Our own scripts take slopes where runs give only forces or Berry phases, impose symmetry and sum rules, find the modes, and apply Gonze and Lee's formulas."}, "notes": ["Our DFT code calculated the response to a field and the vibrations at Γ by perturbation theory in revPBE+D3, for the relaxed crystal."], "structure": {"cell": {"a": 4.513, "b": 5.398, "c": 8.43}, "sites": [["Mg", "2a", 0, 0, 0], ["Mg", "4f", 0, 0.5, 0.1871], ["B", "4g", 0.4531, 0.2569, 0], ["O", "4g", 0.2509, 0.6777, 0], ["O", "8h", 0.2026, 0.7047, 0.3602]], "relaxed_in": "revPBE+D3", "starting_structure": "a measured one from the Crystallography Open Database"}, "values": {"electronic_permittivity": 2.88, "static_permittivity": 7.4, "refractive_index": 1.697, "birefringence": 0.023, "lowest_optical_vibration_at_Γ_in_cm⁻¹": 151, "highest_vibration_at_Γ_without_the_longitudinal_shift_in_cm⁻¹": 1294, "highest_vibration_at_Γ_with_the_longitudinal_shift_in_cm⁻¹": 1390}, "notes_on_the_results": {"notes": ["Electronic permittivity ε∞, with the ions held: 2.93 along a, 2.86 along b and 2.85 along c, with a mean of 2.88. Well below the gap and above the vibrations, the mean gives a refractive index of 1.697, and the birefringence is 0.023.", "Born charges in e, as means over directions: Mg1 +2.01 (principal values +1.61, +2.15 and +2.28), Mg2 +2.14, B +2.08 (principal values +1.32, +2.28 and +2.64), O1 −1.79 (principal values −2.46, −1.66 and −1.26), O2 −1.71 (principal values −2.25, −1.50 and −1.39).", "Static permittivity, with the ions free and the cell held: 7.75 along a, 7.22 along b and 7.15 along c, with a mean of 7.37. Of the 4.49 that the ions add to the mean, 0.83 comes from the vibration at 365 cm⁻¹ (kinetic energy 61% Mg and 38% O), 0.64 from that at 340 cm⁻¹ (73% Mg and 22% O) and 0.46 from that at 424 cm⁻¹ (50% O and 47% Mg). The lowest vibration that adds 0.1 or more is at 151 cm⁻¹ (59% O, 28% Mg and 13% B), and adds 0.18. The polar vibrations' mean frequency, weighted by what each adds and taken over inverse squares, is 335 cm⁻¹.", "Optical vibrations at Γ, without the longitudinal shift, run from 151 to 1294 cm⁻¹, and number 63. The lowest one's kinetic energy is 59% O, 28% Mg and 13% B, and the highest one's 70% B and 29% O. With the field that a long polar wave brings, the highest frequency in any direction is 1390 cm⁻¹."]}, "run_times": {"this_calculation": ["Our DFT code, revPBE+D3 DFPT Γ-point phonons, permittivity and Born charges with their ground state (22 atoms, 48 k-points, further k-points of its own for the field's response): 17 s on 16 vCPUs (AMD EPYC)."]}}